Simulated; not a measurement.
{"formula": "K2VF6", "space_group": "C2/m", "property": "refractive index and optical absorption", "method": {"name": "r²SCAN+U by independent particles, moved to HSE06's gap, without excitons, local fields, phonons or spin–orbit coupling", "program": "dft", "known_error": "We have no test on magnets, and in our tests on 54 other crystals with direct gaps over 1.2 eV, it missed the refractive index measured below the gap by 3% on average."}, "notes": ["The onsets share the error of HSE06's gap. In our tests on 44 magnetic insulators of 3d metals, HSE06 missed the measured gap, mostly an edge of absorption, by 0.7 eV on average, and was usually too wide.", "Coordinates of k are in the reciprocal axes of the conventional cell.", "The remaining notes are on the crystal's structure and ground state.", "In our tests on five chlorides and bromides, the gap in r²SCAN with a U was up to 1.5 eV too narrow. We have tested no fluoride, whose gap may be several eV too narrow.", "r²SCAN+U can choose the wrong magnetic order, or give one to a crystal that really has none.", "A U can give moments to a compound with one d electron that really has none, as it does the metal SrVO₃, and VO₂, whose ions really pair.", "With a U, an order of the d orbitals can distort a crystal far more than it really does."], "caution": "Some of these results are doubtful; see the notes after them.", "values": {"refractive_index_at_long_wavelengths": 1.53, "electronic_permittivity": 2.35, "refractive_index_at_589_nm": 1.55, "refractive_index_at_589_nm_by_polarisation": {"at 27° from c": 1.53, "at 27° from a": 1.56, "along b": 1.56}, "birefringence_at_long_wavelengths": 0.026, "birefringence_at_589_nm": 0.028, "abbe_number": 46, "onset_of_direct_absorption_at_1_per_μm_eV": 3.38, "onset_above_band_gap_eV": 0.15, "onset_of_direct_absorption_at_10_per_μm_eV": 6.25, "direct_absorption_at_589_nm_per_μm": 0, "efficiency_of_an_ideal_solar_cell_0.5_μm_thick_by_direct_absorption_percent": 0.7}, "structure": {"cell": {"a": 9.886, "b": 5.588, "c": 4.616, "beta": 90.01}, "sites": [["K", "4i", 0.3317, 0, 0.7026], ["V", "2a", 0, 0, 0], ["F", "4i", 0.1586, 0, 0.2207], ["F", "8j", 0.077, 0.2328, 0.7718]], "relaxed_in": "r²SCAN+U (U = 1 eV on V)", "starting_structure": "a calculated one, made by putting other elements into a structure from the Materials Project or the Crystallography Open Database and relaxing it with the learned potential PET-OMat"}, "ground_state": {"method": "r²SCAN+U", "program": "dft", "energy_above_hull_meV_per_atom": 0, "magnetic_order": "ferromagnetic", "kind_of_order_is_decided_in_this_method": false}, "notes_on_the_results": {"notes": ["Every transition is moved up by 1.90 eV, which makes the least direct gap 3.23 eV, as in HSE06. That is also its band gap.", "The transition across r²SCAN+U's least direct gap, at the zone-boundary point k = (1, 0, 0), is forbidden or nearly so: its Kane energy 2|p|²/m is under 0.01 eV. No transition at that point up to 3.0 eV higher has a mean Kane energy of 1 eV.", "Some polarisation reaches 1 per μm at 3.36 eV, and each has done so by 5.89 eV. But they don't all reach it at once until 6.13 eV.", "Up to 10 eV, the mean ε₂, smoothed by 0.1 eV, has peaks of 1.7 at 6.6 eV, 2.0 at 7.1 eV and 1.5 at 7.8 eV.", "The shift exceeds the gap that it corrects, so the strength of the absorption near the edge is uncertain. Where that absorption is strong, the index is uncertain too, even at long wavelengths. In a magnet one shift for all transitions is crude, and those within an ion's own shell, which colour many such crystals, are missing.", "The remaining notes are on the crystal's structure and ground state.", "The crystal's relaxation began in space group P-3m1 with 9 atoms in the primitive cell, and didn't keep that symmetry.", "The magnetic order is undecided, since the lowest states are too close to rank with confidence."]}, "run_times": {"this_property": ["HSE06 single point with band energies (9 atoms, 50 k-points, bands at 4 k-points, spin-polarised): 18 s on 16 vCPUs (Intel Xeon).", "r²SCAN+U single point with independent-particle optics (9 atoms, 320 k-points, 80-point k-mesh for the optics, 70 bands, k·p interpolation between the k-points, spin-polarised): 23 s on 16 vCPUs (Intel Xeon).", "r²SCAN+U single point with independent-particle optics (9 atoms, 320 k-points, 1 k-point for the optics, 18 empty bands, spin-polarised): 18 s on 16 vCPUs (Intel Xeon).", "Together these used 16 vCPU-minutes."]}}